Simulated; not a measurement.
{"molecule": "SnCl2(OEt)", "what": "The cross section and rate for the ionisation of dichloro(ethoxo)tin by electrons, with its polarisability, in the gas", "formula": "C2H5Cl2OSn", "ligands": {"OEt": "ethoxo"}, "about": "Each species is calculated as one molecule in vacuum, in its lowest form found. Molecules are chosen to fill series, and some have never been made.", "series": ["The ions of MCl2(OEt), in the gas", "The ions of SnCl2X, in the gas", "The ions of SnClₙ(OEt), in the gas"], "method": {"structure": "The lowest form found of the neutral, a doublet, from starts that the learned potential OrbMol-v2 proposed. It was relaxed in ωB97X-D3(BJ), in PySCF.", "cross_section": "The binary-encounter-Bethe (BEB) model of Kim and Rudd (Phys. Rev. A 50, 3954), a formula with no fitted constant, on the binding and kinetic energies of Hartree–Fock orbitals from PySCF 2.15.1. Those are in def2-TZVP. The level with the largest share (92%) of the orbital that ωB97X-D3(BJ)'s ion lacks is moved to ωB97M-V's vertical ionisation energy, as is any that lies above that, and the others keep Hartree–Fock's energies, which are often too deep. The rates depend strongly on those levels, so they're rougher than the peak. It's the total over all the ions that a collision gives, but leaves out excitation followed by autoionisation. Orbitals of like energies are listed together. Atoms beyond Ne have that basis uncontracted, and SBKJC core potentials, after Huo and Kim (Chem. Phys. Lett. 319, 576). Ionisation from those cores is left out.", "on_G₀W₀'s_levels": "The same sum, on ωB97X-D3(BJ)'s orbitals in that basis, with their binding energies from PySCF's G₀W₀ (density-fitted, by analytic continuation), and with no level moved. Each estimates a band of the photoelectron spectrum, without spin–orbit coupling, though beyond about 20 eV a real band often breaks up into satellites. Levels that DFT puts deeper than 40 eV only keep DFT's energies, and are marked so. A level's make-up is Löwdin's, in the free atoms' orbitals. Each spin has levels of its own, which only roughly stand for the ion's multiplets.", "dipole_and_polarisability": "ωB97M-V without its VV10 term, in PySCF, with all electrons in x2c-TZVPPall and diffuse functions. The polarisability is the electronic part alone, from the dipole in small static fields."}, "checks_against_measurements": ["On 13 measured peak cross sections of main-group molecules (etchants, CO2 and halides of Si, Ga, Ge and Sn), BEB on Hartree–Fock's levels is off by a mean of 1.54 Å² (20.6%), and it misses the limits that were set beforehand (20% in values, 50% in their differences, and 85% of those with the right sign). Its mean signed error is -9.8%, and its largest is 3.71 Å². Its differences between related molecules are 38% off, and 10 of the 11 that are clearly not zero have the right sign. On those 13, BEB on G₀W₀'s levels is off by 22.7%, and misses the limits too. On 7 more (alcohols, oxides of nitrogen and C2H2), which are too few to judge, the two are off by 12.5% and 20.6%, or 16.1% and 19.5% with a rough value for SiMe4.", "The rates, and the cross sections away from the peak, aren't checked.", "On 240 measured photoelectron bands up to 20 eV, of 50 small closed-shell molecules with no metal (matched in order), G₀W₀ is off by a mean of 0.24 eV (1.6%) and at most 1.0 eV, which passes the limit of 3% that was set beforehand. On 58 measured first bands of closed shells, many with heavy atoms, G₀W₀ is off by a mean of 0.15 eV (1.3%) and at most 0.5 eV, which passes the limit of 3% that was set beforehand. Radicals' aren't checked.", "On 16 measured polarisabilities (of hydrides, halides, three metallocenes and OsO4), ωB97M-V is off by a mean of 0.31 Å³ (3.6%), which passes the limit of 6% that was set beforehand, as do its trends. It had no case like this one, so this counts as unchecked."], "vertical_ionisation_energy_eV": {"ωB97M-V": 9.14, "PBE0-D3(BJ)": 9.01, "r²SCAN-D4": 8.92, "B2GP-PLYP-D3(BJ)": 9.01, "CCSD(T)": 9.02}, "Hartree–Fock_orbitals_[binding_eV,kinetic_eV,electrons]": [[10.2, 23.8, 1, "moved to the ionisation energy"], [12.1, 45.6, 2], [12.3, 46.6, 1], [12.6, 24.0, 3], [12.8, 30.5, 2], [13.0, 23.9, 2], [13.1, 28.4, 1], [13.6, 23.4, 2], [14.3, 23.6, 1], [14.7, 32.0, 3], [15.0, 33.6, 1], [15.6, 34.6, 1], [16.1, 36.9, 1], [16.6, 29.3, 1], [17.3, 33.6, 2], [17.6, 30.2, 1], [18.5, 29.4, 1], [18.9, 28.6, 1], [23.1, 38.2, 2], [27.7, 39.4, 2], [29.3, 14.3, 3], [29.8, 13.9, 1], [36.2, 68.3, 2], [306.4, 436.0, 4], [559.5, 794.5, 2]], "BEB_cross_section_Å²": {"10 eV": 0.0841, "12 eV": 0.282, "15 eV": 1.7, "20 eV": 5.34, "30 eV": 10.6, "50 eV": 14.9, "70 eV": 15.9, "100 eV": 15.4, "200 eV": 12.2, "500 eV": 7.09, "1000 eV": 4.28}, "its_peak": {"eV": 74, "Å²": 15.9}, "BEB_rate_coefficient_for_Maxwellian_electrons_m³_per_s": {"kT = 2 eV": {"value": 2.7e-16, "with_the_methods'_highest_and_lowest_ionisation_energies": [2.7e-16, 2.9e-16]}, "kT = 3 eV": {"value": 2.5e-15, "with_the_methods'_highest_and_lowest_ionisation_energies": [2.5e-15, 2.6e-15]}, "kT = 5 eV": {"value": 1.8e-14, "with_the_methods'_highest_and_lowest_ionisation_energies": [1.8e-14, 1.9e-14]}, "kT = 10 eV": {"value": 1e-13, "with_the_methods'_highest_and_lowest_ionisation_energies": [1e-13, 1e-13]}}, "on_G₀W₀'s_levels": {"G₀W₀_levels_[binding_eV,kinetic_eV,electrons,make-up]": [[9.4, 27.9, 1, "30% Cl 3p, 25% Sn 5s"], [10.7, 52.7, 1, "65% O 2p"], [11.0, 51.6, 1, "61% O 2p"], [11.1, 45.7, 1, "48% O 2p, 20% Cl 3p"], [11.6, 42.3, 1, "37% O 2p, 34% Cl 3p"], [11.8, 23.9, 3, "98% Cl 3p"], [12.0, 24.3, 2, "90% Cl 3p"], [12.2, 25.7, 1, "81% Cl 3p"], [12.3, 22.7, 1, "82% Cl 3p"], [12.5, 22.9, 1, "72% Cl 3p"], [13.0, 23.0, 1, "77% Cl 3p"], [13.4, 26.0, 1, "64% Cl 3p"], [13.9, 31.9, 4, "41% C 2p, 30% H 1s"], [14.6, 37.1, 2, "39% C 2p, 26% O 2p"], [15.5, 29.7, 1, "40% C 2p"], [15.7, 32.8, 1, "40% C 2p, 20% O 2p"], [16.2, 29.4, 2, "48% C 2p"], [17.0, 28.7, 1, "29% C 2p, 22% O 2p"], [17.2, 27.1, 1, "24% Sn 5s, 21% C 2p"], [20.8, 39.0, 2, "30% C 2s, 29% H 1s"], [24.4, 40.8, 2, "50% C 2s, 27% H 1s"], [24.8, 14.5, 3, "87% Cl 3s"], [25.1, 14.0, 1, "84% Cl 3s"], [30.6, 68.0, 2, "64% O 2s"], [280.4, 435.5, 4, "99% C 1s", "DFT's"], [523.2, 793.9, 2, "100% O 1s", "DFT's"]], "BEB_cross_section_Å²": {"10 eV": 0.0499, "12 eV": 0.401, "15 eV": 2.56, "20 eV": 6.82, "30 eV": 12.7, "50 eV": 17.3, "70 eV": 18.1, "100 eV": 17.4, "200 eV": 13.6, "500 eV": 7.84, "1000 eV": 4.72}, "its_peak": {"eV": 70, "Å²": 18.1}, "BEB_rate_coefficient_for_Maxwellian_electrons_m³_per_s": {"kT = 2 eV": 3.7e-16, "kT = 3 eV": 3.4e-15, "kT = 5 eV": 2.4e-14, "kT = 10 eV": 1.3e-13}, "agreement": "Its first level, at 9.39 eV, is 3% above ωB97M-V's vertical ionisation energy. Its peak is 14% above that on Hartree–Fock's levels, and its rate at kT = 3 eV is 34% above theirs."}, "in_ωB97M-V": {"dipole_moment_D": 2.96, "mean_polarisability_Å³": 15.0}, "atoms_in_ωB97X-D3(BJ)_Å": "Sn 0.000 0.000 0.000; Cl 0.407 0.233 2.288; Cl -2.095 0.880 -0.465; C 2.105 -2.675 0.024; C 0.636 -2.852 0.368; O -0.201 -1.921 -0.312; H 2.477 -1.711 0.391; H 2.253 -2.720 -1.057; H 2.708 -3.458 0.493; H 0.292 -3.842 0.054; H 0.487 -2.771 1.451", "run_times": ["ωB97X-D3(BJ) relaxations of a neutral species, with its vibrations, and its single points in four functionals and with spin–orbit coupling, and its ions at that structure, its Hartree–Fock orbitals and its dipole in small fields, in PySCF (11 atoms): 926 s on 8 vCPUs (Intel Xeon).", "ωB97X-D3(BJ) single points of a neutral and its cation, with the neutral's Hartree–Fock orbitals and G0W0 levels, in PySCF (11 atoms): 216 s on 4 vCPUs (Intel Xeon)."]}